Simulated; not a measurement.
{"formula": "Pr3WO6(BO3)", "space_group": "P6_3", "property": "vacancy", "of": {"defect": "W vacancy", "charge": 0}, "method": {"name": "r²SCAN supercell, relaxed in a fixed cell", "program": "our DFT code", "known_error": "In 25 pure metals the vacancy's energy was 0.3 eV from the measured one on average and up to 1.1 eV off, and five vacancies other than O's in compounds with a gap were 0.2 to 1.1 eV too low; no alloy or metallic compound was checked, and of magnetic compounds only two oxides, whose O vacancies were 0.3 and 0.9 eV too high."}, "notes": ["It is in a supercell of 84 atoms that repeats every 10.4 Å.", "The 4f electrons of Pr are held in the core, so a vacancy's electrons or holes can't change their number here. If they do in the real crystal, the vacancy takes less energy.", "In the compound the chemical potential of W is at most its element's, and wherever it is lower, the vacancy costs less by as much.", "Only the neutral defect was calculated, though in a crystal with a gap a charged one may cost less.", "The values leave out spin–orbit coupling.", "The remaining notes are on the crystal's structure and ground state.", "Pr is calculated as trivalent, with its 4f electrons held in the core, so their moment and levels are left out. Its PAW file is pslibrary's, regenerated with an added f projector that was set by agreement with VASP.", "Pr's filled 4f level can really lie above the anions' bands, and narrow the gap greatly.", "The gap in r²SCAN is usually too narrow, unless a real 4f level lies inside it.", "The ground state's values with spin–orbit coupling are our DFT code's without it, plus the changes that VASP finds in r²SCAN, since our DFT code can't add it with our PAW files that hold 4f electrons in the core."], "caution": "Some of these results are doubtful; see the notes after them.", "values": {"formation_energy_with_its_atom_put_in_its_element_eV": 14.02, "the_same_with_no_atom_moved_eV": 18.83, "element_as": "bcc W (space group Im-3m)", "change_of_net_moment_without_4f_moments_muB": null}, "structure": {"cell": {"a": 8.774, "c": 5.578}, "sites": [["Pr", "6c", 0.0842, 0.3592, 0], ["W", "2b", "1/3", "2/3", 0.459], ["B", "2a", 0, 0, 0.3431], ["O", "6c", 0.0449, 0.1741, 0.3508], ["O", "6c", 0.1402, 0.6213, 0.2352], ["O", "6c", 0.2013, 0.7285, 0.6604]], "relaxed_in": "r²SCAN", "starting_structure": "a calculated one from the Materials Project"}, "ground_state": {"method": "r²SCAN", "program": "our DFT code", "energy_above_hull_meV_per_atom": 0, "magnetic_order_without_4f_moments": "none"}, "notes_on_the_results": {"notes": ["Relaxing moves the nearest atoms: 6 O by between 0.17 Å inwards and 0.54 Å outwards. That counts only the distance from the site, and the whole move is up to 2.15 Å. The distances that shorten by 0.4 Å or more, to under 3.6 Å, are 1 O–Pr from 4.67 to 2.62 Å, 2 O–Pr from 3.44 to 2.67 Å, 2 O–O from 2.56 to 1.34 Å, 1 O–Pr from 4.31 to 3.55 Å, 1 O–W from 3.94 to 3.54 Å, 1 O–O from 4.71 to 2.84 Å and 9 more, which may include new bonds.", "It has a moment of 2.00 μB. A state with opposed spins on its separate groups of O may lie as low, so its moment is unsure. The crystal's gap in r²SCAN is 3.81 eV, and the vacancy leaves 4.0 electrons in it, about 0.5 eV above the valence band, and 2.0 empty states in it, about 1.6 eV above the valence band. Further filled levels lie up to about 0.2 eV above the valence band.", "Many real oxides, nitrides and halides trap a hole on one or two anions beside a cation's vacancy, and a functional without exact exchange tends to spread it. So such a vacancy's empty levels may lie much deeper in the gap, and nothing here shows that it is a shallow acceptor.", "A learned potential (PET-OMat) gave DFT its first guess. It also pushed the atoms around this vacancy to look for other minima, and the lowest that it reached in that way led DFT to a higher form. Eight further starting structures for DFT had a new bond or two between the vacancy's anions, or one anion moved into the empty site. Those gave no clearly lower form. The lowest form with a new pair of O that had no moment was also relaxed with spin started on those atoms. As that spin died, it was relaxed again with its net moment held at first. That gave the lowest form. Such a search can miss a still lower form. Also relaxed: the same site from a starting structure with bonded anions, 0.17 eV higher (its largest move is O's 1.93 Å, its shortest new contact is O–O at 1.46 Å and its highest filled level lies about 1.1 eV above the valence band); the same site from a starting structure with bonded anions, 0.39 eV higher (its largest move is O's 1.30 Å, its shortest new contact is O–O at 1.44 Å and its highest filled level lies about 1.1 eV above the valence band); the same site from a starting structure with bonded anions, 0.51 eV higher (its largest move is O's 1.16 Å, its shortest new contact is O–O at 1.35 Å and its highest filled level lies about 0.8 eV above the valence band); the same site from a pushed guess, 0.52 eV higher; the same site from a starting structure with an anion in the empty site, 0.53 eV higher; the same site from a starting structure with bonded anions, 0.65 eV higher; the same site from a starting structure with bonded anions, 0.98 eV higher; the same site from a starting structure with an anion in the empty site, 1.01 eV higher; the same site from a starting structure with bonded anions, 1.13 eV higher; the same site from the undistorted crystal, 4.47 eV higher. Part of that comparison is only on the relaxation's coarser k-points."]}, "run_times": {"this_property": ["The learned potential PET-OMat, relaxations of a supercell with a vacancy (83 atoms, 1 defect position): 2.2 min on 16 vCPUs (AMD EPYC).", "Our DFT code, r²SCAN relaxation in a fixed cell, 13 runs (83 atoms, 2×2×2 k-mesh): from 75 s (10 steps) to 3.4 min (spin-polarised, 14 steps) on 16 vCPUs (AMD EPYC), summing to 25 min.", "Our DFT code, r²SCAN single point, 24 runs (83 atoms): from 18 s (2×2×2 k-mesh) to 1.9 min (2×2×2 k-mesh, spin-polarised) on 16 vCPUs (AMD EPYC), summing to 22 min.", "Our DFT code, r²SCAN single point, 2 runs (28 atoms): 14 s (24 k-points) and 30 s (81 k-points) on 4 vCPUs (AMD EPYC).", "Our DFT code, r²SCAN relaxation in a fixed cell, 5 runs (2×2×2 k-mesh): from 56 s (83 atoms, spin-polarised, 2 steps) to 16 min (83 atoms, spin-polarised, 20 steps) on 16 vCPUs (Intel Xeon), summing to 21 min.", "Our DFT code, r²SCAN single point, 7 runs (83 atoms, spin-polarised): from 42 s to 5.5 min (both of those: 2×2×2 k-mesh) on 16 vCPUs (Intel Xeon), summing to 18 min.", "Together these used 24 vCPU-hours.", "Its runs, timed or not, include those on the perfect crystal, but not any shared ones behind its element's energy."]}}